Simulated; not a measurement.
{"formula": "CsSmCdSe3", "space_group": "Cmcm", "property": "effective masses", "method": {"name": "r²SCAN+rVV10 without spin–orbit coupling or phonons, as the bare bands' conductivity masses, averaged over each edge's carriers at 300 K", "program": "Our DFT code and BoltzTraP2 26.3.1", "known_error": "We have no test with 4f electrons in the core, and in our tests against HSE06 with spin–orbit coupling, r²SCAN's mean masses were 8% off for the electrons of 12 semiconductors and 13% off for the holes of nine, which were mostly too light."}, "notes": ["A carrier's mass is the harmonic mean over directions.", "The distance to the next band is the least at one k-point, among the states within 0.1 eV of the edge.", "Real 4f levels, which are left out, can lie within the gap, and then take the place of a band edge.", "Coordinates of k are in the reciprocal axes of the conventional cell.", "The remaining notes are on the crystal's structure and ground state.", "Sm is calculated as trivalent, with its 4f electrons held in the core, so their moment and levels are left out. Its PAW file is pslibrary's, regenerated with an added f projector that was set by agreement with VASP.", "Sm's empty 4f level may really lie below the conduction band, and narrow the gap.", "The gap in r²SCAN+rVV10 is usually too narrow, unless a real 4f level lies inside it."], "values": {"electron_mass_mₑ": 0.56, "electron_masses_by_direction_mₑ": {"along a": 0.3, "along c": 0.97, "along b": 1.1}, "electron_density_of_states_mass_mₑ": 0.95, "effective_density_of_conduction_states_at_300_K_per_cm3": 2.3e+19, "conduction_bottom_at": "zone-boundary point k = (0, 1, 0)", "distance_to_the_next_conduction_band_eV": 0.14, "hole_mass_mₑ": 0.86, "hole_masses_by_direction_mₑ": {"along a": 0.37, "along c": 2.2, "along b": 2.8}, "hole_density_of_states_mass_mₑ": 1.3, "effective_density_of_valence_states_at_300_K_per_cm3": 3.5e+19, "valence_top_at": "Γ", "distance_to_the_next_valence_band_eV": 0.01}, "structure": {"cell": {"a": 4.306, "b": 15.795, "c": 11.225}, "sites": [["Cs", "4c", 0, 0.2572, 0.25], ["Sm", "4a", 0, 0, 0], ["Cd", "4c", 0, 0.5419, 0.25], ["Se", "4c", 0, 0.9399, 0.25], ["Se", "8f", 0, 0.3771, 0.5483]], "relaxed_in": "r²SCAN+rVV10", "starting_structure": "a measured one from the Crystallography Open Database"}, "ground_state": {"method": "r²SCAN+rVV10", "program": "our DFT code", "energy_above_hull_meV_per_atom": 0, "magnetic_order_without_4f_moments": "none"}, "notes_on_the_results": {"notes": ["The conduction band comes within 0.02 eV of its bottom at Γ too."]}, "run_times": {"this_property": ["Our DFT code, r²SCAN+rVV10 single point with band energies, 6 runs (12 atoms, 24 k-points): from 10 s (bands at 34 k-points) to 25 s (bands at 320 k-points) on 16 vCPUs (AMD EPYC), summing to 2.0 min.", "BoltzTraP2, band interpolation and Boltzmann transport (12 atoms, 8 bands, 687 irreducible k-points): 17 s on 4 vCPUs (AMD EPYC).", "Together these used 33 vCPU-minutes."]}}